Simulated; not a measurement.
{"formula": "TlUO3F", "space_group": "P2_1/m", "property": "orbital make-up of the electronic states", "method": {"name": "r²SCAN, with Löwdin's projections of the states", "program": "our DFT code", "known_error": "In our tests on 61 crystals, our DFT code and VASP agreed within 0.05 eV on a centre and 1 point on a share nine times in ten, but another choice of orbitals often changes a share by 10 to 60% of itself, and typically moves a centre by 0.1 eV, or by 0.3 for an early metal's d and 0.7 for a metal's p."}, "notes": ["Our DFT code projects the states on free atoms' orbitals, made orthogonal by Löwdin's method, and our own script averages over energy, so counts and shares are approximate.", "A shell's centre is the mean energy of the middle 80% of its filled states, over all its element's atoms, and its marks are the means around their 10% and 90% points. Its count includes its share of the bonds, so a formally empty shell has one too.", "What a shell has below the lowest energy that is counted, as in the 2s bands of N, O and F, is left out, so its count can be short.", "Energies are from the valence-band top, and states are counted down to −12 eV, or −17 for Tl 6s. A shell may have gaps between its marks, so its centre is a mean and needn't be a level. Weight in a distant band can pull a mark far out, and the centre too.", "In reality the 5f states of U are much changed by spin–orbit coupling and by correlation, which are left out, so their figures are only a rough guide.", "The shares of the highest filled and the lowest empty state are means over any states that are degenerate with them. Those within 0.3 eV can differ, since a flatter band nearby can outweigh that state.", "The rest of the states lies in shells that aren't named, such as most elements' outer s, or in no orbital, as between the atoms. Most metals' empty p shells aren't projected on, so their neighbours' counts and shares take in part of that weight.", "The d shell of U is wide enough to take in part of the neighbours' states, so its weight in the filled states can be too high.", "These states are calculated without spin–orbit coupling, which would split Tl 6p.", "The remaining notes are on the crystal's structure and ground state.", "Where empty 5f levels set the gap, that in r²SCAN can be far narrower than a hybrid functional's, and we haven't tested it against measurement.", "With spin–orbit coupling a gap in r²SCAN is usually too narrow, so it needn't be nearer the real one than the gap without."], "caution": "The crystal's structure or ground state is in some doubt; see the notes after the results.", "structure": {"cell": {"a": 7.297, "b": 4.115, "c": 8.337, "beta": 127.24}, "sites": [["Tl", "2e", 0.2446, 0.25, 0.2543], ["U", "2e", 0.2767, 0.25, 0.7744], ["O", "2e", 0.085, 0.25, 0.8505], ["O", "2e", 0.4514, 0.25, 0.6813], ["O", "2e", 0.5697, 0.25, 0.1059], ["F", "2e", 0.9775, 0.25, 0.4115]], "relaxed_in": "r²SCAN", "starting_structure": "a calculated one, made by putting other elements into a structure from the Materials Project or the Crystallography Open Database and relaxing it with the learned potential PET-OMat"}, "values": {"filled_shells": {"Tl 6s": {"electrons_per_atom": 1.9, "centre_eV": -2.59, "lower_mark_eV": -5.0, "upper_mark_eV": -0.5}, "Tl 6p": {"electrons_per_atom": 0.4, "centre_eV": -3.29, "lower_mark_eV": -4.9, "upper_mark_eV": -1.6}, "U 6d": {"electrons_per_atom": 1.6, "centre_eV": -3.7, "lower_mark_eV": -5.0, "upper_mark_eV": -2.0}, "U 5f": {"electrons_per_atom": 2.5, "centre_eV": -1.99, "lower_mark_eV": -3.7, "upper_mark_eV": -0.5}, "O 2p": {"electrons_per_atom": 4.4, "centre_eV": -2.43, "lower_mark_eV": -4.3, "upper_mark_eV": -0.7}, "F 2p": {"electrons_per_atom": 5.5, "centre_eV": -3.6, "lower_mark_eV": -5.0, "upper_mark_eV": -2.1}}, "shares_within_0.3_eV_of_the_valence_band_top_percent": {"O 2p": 63, "U 5f": 18, "Tl 6s": 12, "the rest": 7}, "shares_within_0.3_eV_of_the_conduction_band_bottom_percent": {"U 5f": 97, "O 2p": 1, "F 2p": 1, "the rest": 1}, "shares_of_the_highest_filled_state_percent": {"O 2p": 60, "U 5f": 20, "Tl 6s": 12, "the rest": 8}, "shares_of_the_lowest_empty_state_percent": {"U 5f": 99, "F 2p": 1}}, "ground_state": {"method": "r²SCAN", "program": "our DFT code", "energy_above_hull_meV_per_atom": 0, "magnetic_order": "none"}, "notes_on_the_results": {"notes": ["The remaining notes are on the crystal's structure and ground state.", "The crystal's relaxation moved far from the starting structure."]}, "run_times": {"this_property": ["Our DFT code, r²SCAN single point with density of states (12 atoms, 96 k-points, 1,008-point k-mesh for the density of states): 33 s on 16 vCPUs (Intel Xeon)."]}}